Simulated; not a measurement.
{"formula": "Sm5Ru2", "space_group": "C2/c", "property": "plasma frequency and Fermi velocity", "method": {"name": "r²SCAN", "program": "Our DFT code and BoltzTraP2 26.3.1", "known_error": "In our tests on 28 metals, its plasma frequencies missed the measured ones by 13% in the median and were mostly too high, most of all in the magnets Fe and FeSn, at 1.7 and 2.6 times the measured."}, "notes": ["BoltzTraP2 interpolated the bands from 9369 irreducible k-points. The sums over the Fermi surface are at 300 K, without spin–orbit coupling. The plasma frequency is Drude's, unscreened. All electrons are taken to have one mean free path λ, which isn't calculated. Correlations that make electrons heavier are left out.", "The remaining notes are on the crystal's structure and ground state.", "Sm is calculated as trivalent, with its 4f electrons held in the core, so their moment and levels are left out. Its PAW file is pslibrary's, regenerated with an added f projector that was set by agreement with VASP."], "values": {"plasma_frequency_eV": 2.04, "rms_fermi_velocity_1e5_m_per_s": 2.33, "resistivity_times_mean_free_path_1e-16_ohm_m2": 29.8, "lowest_plasma_frequency_eV": 1.89, "highest_plasma_frequency_eV": 2.11, "resistivity_times_mean_free_path_along_best_axis_1e-16_ohm_m2": 28.1, "resistivity_times_mean_free_path_along_worst_axis_1e-16_ohm_m2": 33.8}, "structure": {"cell": {"a": 16.18, "b": 6.505, "c": 7.283, "beta": 96.76}, "sites": [["Sm", "4e", 0, 0.0752, 0.25], ["Sm", "8f", 0.0934, 0.3889, 0.9112], ["Sm", "8f", 0.2157, 0.0749, 0.3123], ["Ru", "8f", 0.1111, 0.2174, 0.5729]], "relaxed_in": "r²SCAN", "starting_structure": "a calculated one from the Materials Project"}, "ground_state": {"method": "r²SCAN", "program": "our DFT code", "energy_above_hull_meV_per_atom": 0, "magnetic_order_without_4f_moments": "none"}, "notes_on_the_results": {"notes": ["The plasma frequency is 2.11 eV at 8° from c, 2.10 along b and 1.89 at 8° from the normal to the bc plane, with a root mean square of 2.04. On their own k-mesh, these sums have 0.80 states per eV and atom at the Fermi level.", "The resistivity times λ is 28.1 × 10⁻¹⁶ Ω m² at 10° from c, 28.2 along b and 33.8 at 10° from the normal to the bc plane, with a harmonic mean of 29.8."]}, "run_times": {"this_property": ["Our DFT code, r²SCAN single point with band energies, 22 runs (14 atoms, 120 k-points): from 15 s (bands at 57 k-points) to 1.7 min (bands at 1,041 k-points) on 16 vCPUs (AMD EPYC), summing to 21 min.", "BoltzTraP2, band interpolation and Boltzmann transport, 4 runs (14 atoms, 9 bands): from 2 s (57 irreducible k-points) to 7 s (1,146 irreducible k-points) on 4 vCPUs (Intel Xeon), summing to 15 s.", "BoltzTraP2, band interpolation and Boltzmann transport, 2 runs (14 atoms, 9 bands): 25 s (3,302 irreducible k-points) and 3.9 min (9,369 irreducible k-points) on 32 vCPUs (Intel Xeon).", "Together these used 7.9 vCPU-hours."]}}